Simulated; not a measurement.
{"formula": "Ba3Mn2TaO9", "space_group": "C2/m", "property": "Bader charges", "method": {"name": "r²SCAN+U (U = 1.7 eV on Mn), with Bader's analysis of the density", "program": "our DFT code", "known_error": "In our tests on over 100 crystals, our DFT code's and VASP's mean charges of an element differed by 0.01 e in the median, and by about 0.3 e at most, in perchlorates, where our DFT code's match a calculation with all the electrons."}, "notes": ["Sites are numbered by element in the order of the structure's list, and are given only where an element's atoms differ by 0.05 e or more.", "A Bader charge is not an oxidation state: in a salt it's usually smaller, and in an alloy it also counts how the atoms share the space.", "Our own script averages the atoms' charges, and gives any maximum of the density on a bond between two like atoms of a non-metal or metalloid to those atoms.", "The values leave out spin–orbit coupling.", "The remaining notes are on the crystal's structure and ground state.", "In our tests on oxides, the gap in r²SCAN with a U missed measured ones by 0.5 eV on average, and was about as often too wide as too narrow.", "r²SCAN+U can choose the wrong magnetic order, or give one to a crystal that really has none."], "caution": "The crystal's structure or ground state is in some doubt; see the notes after the results.", "structure": {"cell": {"a": 9.983, "b": 5.57, "c": 6.957, "beta": 92.72}, "sites": [["Ba", "2a", 0, 0, 0], ["Ba", "4i", 0.3324, 0, 0.674], ["Mn", "4i", 0.3347, 0, 0.1586], ["Ta", "2c", 0, 0, 0.5], ["O", "2b", 0, 0.5, 0], ["O", "4e", 0.25, 0.25, 0], ["O", "4i", 0.1589, 0, 0.3418], ["O", "8j", 0.0849, 0.2543, 0.6698]], "relaxed_in": "r²SCAN+U (U = 1.7 eV on Mn)", "starting_structure": "a calculated one from the Alexandria database"}, "values": {"mean_charges_e": {"Ba": 1.58, "Mn": 1.91, "Ta": 2.94, "O": -1.28}, "charges_of_unlike_sites_e": {"O1": -1.2, "O2": -1.25, "O3": -1.33, "O4": -1.29}, "mean_basin_volumes_Å3": {"Ba": 20.3, "Mn": 7.5, "Ta": 8.9, "O": 12.1}}, "ground_state": {"method": "r²SCAN+U", "program": "our DFT code", "energy_above_hull_meV_per_atom": 36, "magnetic_order": "antiferromagnetic"}, "notes_on_the_results": {"notes": ["The remaining notes are on the crystal's structure and ground state.", "The crystal's relaxation began in space group P-3m1 with 15 atoms in the primitive cell, and didn't keep that symmetry.", "Against the structure on which the magnetic orders were first compared, the lowest one's relaxation strains the crystal by up to 3.4% and shifts atoms by up to 0.09 Å."]}, "run_times": {"this_property": ["Our DFT code, r²SCAN+U single point with Bader charges (30 atoms, 120 k-points, spin-polarised): 72 s on 16 vCPUs (AMD EPYC)."]}}